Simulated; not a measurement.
{"formula": "Zr5Co2", "space_group": "C2/c", "property": "plasma frequency and Fermi velocity", "method": {"name": "r²SCAN", "program": "The DFT code and BoltzTraP2 26.3.1", "known_error": "In our tests on 28 metals, its plasma frequencies missed the measured ones by 13% in the median and were mostly too high, most of all in the magnets Fe and FeSn, at 1.7 and 2.6 times the measured."}, "notes": ["BoltzTraP2 interpolated the bands from 4537 irreducible k-points. The sums over the Fermi surface are at 300 K, without spin–orbit coupling. The plasma frequency is Drude's, unscreened. All electrons are taken to have one mean free path λ, which isn't calculated. Correlations that make electrons heavier are left out.", "The remaining notes are on the crystal's structure and ground state.", "r²SCAN puts the magnetic metals Cr, Fe and Co too low in energy beside many of their compounds, so one that has been made can seem unstable, most of all where that element is among its competing phases."], "values": {"plasma_frequency_eV": 1.69, "rms_fermi_velocity_1e5_m_per_s": 1.75, "resistivity_times_mean_free_path_1e-16_ohm_m2": 32.7, "lowest_plasma_frequency_eV": 1.43, "highest_plasma_frequency_eV": 1.94, "resistivity_times_mean_free_path_along_best_axis_1e-16_ohm_m2": 26.2, "resistivity_times_mean_free_path_along_worst_axis_1e-16_ohm_m2": 42.7}, "structure": {"cell": {"a": 15.144, "b": 5.86, "c": 6.254, "beta": 95.36}, "sites": [["Zr", "4e", 0, 0.0673, 0.25], ["Zr", "8f", 0.0949, 0.3945, 0.9232], ["Zr", "8f", 0.217, 0.0686, 0.3094], ["Co", "8f", 0.1091, 0.1995, 0.5703]], "relaxed_in": "r²SCAN", "starting_structure": "a calculated one from the Alexandria database"}, "ground_state": {"method": "r²SCAN", "program": "dft", "energy_above_hull_meV_per_atom": 54, "magnetic_order": "none"}, "notes_on_the_results": {"notes": ["The plasma frequency is 1.94 eV at 21° from the normal to the ab plane, 1.66 along [10−1] and 1.43 along b, with a root mean square of 1.69. On their own k-mesh, these sums have 0.70 states per eV and atom at the Fermi level.", "The resistivity times λ is 26.2 × 10⁻¹⁶ Ω m² at 24° from the normal to the ab plane, 33.0 at 3° from [10−1] and 42.7 along b, with a harmonic mean of 32.7."]}, "run_times": {"this_property": ["r²SCAN single point with band energies, 14 runs (14 atoms, 192 k-points): from 13 s (bands at 80 k-points) to 48 s (bands at 908 k-points) on 16 vCPUs (AMD EPYC), summing to 8.6 min.", "BoltzTraP2, band interpolation and Boltzmann transport, 4 runs (14 atoms, 9 bands): from 3 s (80 irreducible k-points) to 18 s (1,652 irreducible k-points) on 4 vCPUs (Intel Xeon), summing to 28 s.", "BoltzTraP2, band interpolation and Boltzmann transport (14 atoms, 9 bands, 4,537 irreducible k-points): 59 s on 32 vCPUs (AMD EPYC).", "Together these used 2.9 vCPU-hours."]}}